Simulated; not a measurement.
{"formula": "Ir5Ga3", "space_group": "Cmmm", "property": "optical response and colour of a metal", "method": {"name": "r²SCAN", "program": "dft", "known_error": "In our tests on 21 metals, its reflectance near 633 nm missed the measured one by 4 percentage points in the median, but by 19 to 28 in copper, TiN and AuAl₂, and in an earlier test by 38 in VN."}, "notes": ["The spectrum is that of independent particles, without local fields or spin–orbit coupling. The free electrons' damping isn't calculated, but taken as 0.1 eV. The transitions between bands are smeared by 0.1 eV, and their lifetimes, which would smooth peaks and dips, are left out.", "A reflectance is a flat surface's at normal incidence, and the colour is that of its mirror reflection in daylight. They and ε are means over polarisations. The film is free-standing and has that mean ε, and the sunlight is AM1.5G. The sphere is far smaller than the wavelength, and a value for a range is a mean over photon energy.", "The lowest plasmon is taken as the first energy at which ε₁ rises through zero with an ε₂ under 2, or under 5 if that zero is sharp. The strongest peak of energy loss can lie far higher. Over 8 eV ε₁ often grazes zero, so the plasmon can be many eV wide, and another zero could have counted. Its energy hasn't been tested against measurement."], "values": {"unscreened_plasma_energy_of_free_electrons_eV": 4.23, "least_unscreened_plasma_energy_over_polarisations_eV": 3.52, "polarisation_of_plasmon_and_onset": "along a", "lowest_plasmon_eV": 23.11, "interband_onset_eV": null, "reflectance_percent": {"450 nm": 53, "550 nm": 54, "633 nm": 55, "650 nm": 56}, "permittivity_at_633_nm": {"ε1": -0.64, "ε2": 21}, "interband_ε2": {"0.5 eV": 115, "0.75 eV": 55, "1 eV": 39, "1.25 eV": 37, "1.5 eV": 25, "2 eV": 20, "3 eV": 18, "5 eV": 8.4}, "plasmonic_quality_−ε1/ε2_at_633_nm": 0.03, "colour_CIELAB": {"L*": 78, "a*": 0, "b*": 1, "C*": 1}, "sunlight_absorbed_by_an_opaque_piece_percent": 39, "daylight_through_a_10_nm_film_percent": 21, "width_of_hyperbolic_range_eV": 0.0, "absorption_of_a_small_sphere_in_water_um2_per_um3": {"400 to 700 nm": 13, "700 to 1350 nm": 4.6}, "mean_interband_ε2_from_800_to_2500_nm": 49}, "structure": {"cell": {"a": 6.954, "b": 8.157, "c": 3.978}, "sites": [["Ir", "2a", 0, 0, 0], ["Ir", "4e", 0.25, 0.25, 0], ["Ir", "4h", 0.2791, 0, 0.5], ["Ga", "2b", 0.5, 0, 0], ["Ga", "4j", 0, 0.2236, 0.5]], "relaxed_in": "r²SCAN", "starting_structure": "a calculated one from the Alexandria database"}, "ground_state": {"method": "r²SCAN", "program": "dft", "energy_above_hull_meV_per_atom": 92, "magnetic_order": "none"}, "notes_on_the_results": {"notes": ["The free electrons' plasma energy is 4.23 eV (4.7 along a, 3.5 along b and 4.4 along c). The plasmon is given for light polarised along a, where the crystal conducts best. That polarisation's ε₁ first rises through zero at 2.93 eV, but with an ε₂ of 14 that is too damped to count as a plasmon. The lowest zero that is sharp, or has little loss, is the plasmon at 23.11 eV.", "For light polarised along a, the ε₂ of the transitions between bands is already over 1 at 0.3 eV, the lowest energy that is looked at, so no onset is given. A clear window, in which it stays under 1 just above the plasmon, is looked for only where the plasmon lies under 5 eV.", "At 633 nm, by axis, ε is −5.7 + 25i along a, −0.44 + 15i along b and 4.2 + 23i along c. Depending on the polarisation, it reflects 62% along a, 50% along b and 53% along c, a contrast of 12 points.", "The absorption of a small sphere of it in water has no strong, clear peak between 0.5 and 5 eV, but rises to 54 μm² per μm³ by 5 eV. The sphere's plasmon needs ε₁ near −3.5 and a small ε₂.", "From 1.06 eV to 2.86 eV, ε₁ is negative for one polarisation and positive for another, and that is the widest of several such stretches. But to count as hyperbolic it has to be larger in size than ε₂ in both, and no such range is 0.05 eV wide. Within that stretch it comes nearest at 2.04 eV, where ε is −5.5 + 23i along a, 1.7 + 15i along b and 5.3 + 24i along c."]}, "run_times": {"this_property": ["r²SCAN single point with independent-particle optics (8 atoms, 512 k-points, 125 bands, k·p interpolation between the k-points): 2.2 min on 4 vCPUs (Intel Xeon)."]}}